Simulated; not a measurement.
{"formula": "Ba3Sr2Si2N6", "space_group": "C2/c", "property": "Seebeck coefficient against doping and temperature", "of": {"carriers": "electrons"}, "method": {"name": "Boltzmann equation at a constant relaxation time, on HSE06's bands with spin–orbit coupling, as our own script fitted them to its levels and r²SCAN's", "program": "The DFT code and BoltzTraP2 26.3.1", "known_error": "In our only tests with gaps over 1 eV in r²SCAN, on three oxides and TiCoSb, whose gaps reach 2.2 eV, it fell short of all 14 measured coefficients, typically by a third. Our checks add no k-points between the lines that a note describes, so a value can occasionally be off by several times what they show, above all where many bands cross near an edge, as in a supercell."}, "notes": ["Each mass is that of one parabolic band with as many electrons and the same conductivity or Seebeck coefficient.", "The values without an axis are for grains of all orientations side by side. In so low a symmetry the axes are the conductivity's principal ones, which are found anew at each doping and temperature.", "While one sign of carrier conducts, the coefficient depends on how the relaxation time changes with energy, and not on its length. The second set of values has scattering in proportion to the density of states, which in doped crystals missed measurements by more, nearly always falling short, and sometimes had the wrong sign.", "The highest power factor is sought among the dopings of 10¹⁷ to 10²¹ per cm³ that give the coefficient the carriers' own sign, and leave the Fermi level within 0.5 eV of the gap.", "Doping only moves the Fermi level in the static crystal's bands, which is crude at 10²¹ per cm³. Phonon drag and polarons are left out, and whether the crystal can be so doped or so heated isn't calculated.", "The remaining notes are on the crystal's structure and ground state.", "The gap in r²SCAN is typically 20 to 30% too narrow, by our tests."], "values": {"net_doping_per_cm3": [1e+18, 1e+19, 1e+20, 1e+21], "seebeck_coefficient_microvolt_per_K": {"300 K": [-406, -215, -71, -21], "600 K": [-499, -304, -131, -40], "900 K": [-557, -360, -177, -59]}, "seebeck_coefficient_with_scattering_by_density_of_states_microvolt_per_K": {"300 K": [-356, -168, -36, 4], "600 K": [-441, -247, -78, 8], "900 K": [-493, -296, -114, 7]}, "seebeck_coefficient_by_axis_microvolt_per_K": {"best conducting": {"300 K": [-408, -218, -75, -22], "600 K": [-505, -310, -138, -43], "900 K": [-565, -368, -186, -62]}, "second": {"300 K": [-405, -215, -71, -16], "600 K": [-497, -302, -128, -32], "900 K": [-552, -355, -170, -50]}, "third": {"300 K": [-402, -212, -67, -23], "600 K": [-494, -298, -126, -44], "900 K": [-552, -355, -173, -63]}}, "conductivity_over_relaxation_time_1e18_per_ohm_m_s": {"300 K": [0.053, 0.52, 4.6, 25], "600 K": [0.048, 0.47, 4.3, 24], "900 K": [0.042, 0.42, 3.8, 23]}, "conductivity_over_relaxation_time_by_axis_1e18_per_ohm_m_s": {"best conducting": {"300 K": [0.059, 0.58, 5.3, 34], "600 K": [0.055, 0.54, 5.1, 33], "900 K": [0.05, 0.5, 4.7, 31]}, "second": {"300 K": [0.054, 0.53, 4.6, 21], "600 K": [0.048, 0.48, 4.3, 20], "900 K": [0.042, 0.42, 3.8, 19]}, "third": {"300 K": [0.046, 0.45, 3.7, 19], "600 K": [0.04, 0.39, 3.4, 19], "900 K": [0.034, 0.34, 3.1, 18]}}, "fermi_level_above_the_conduction_band_bottom_eV": {"300 K": [-0.06, 0.01, 0.14, 0.48], "600 K": [-0.17, -0.05, 0.12, 0.47], "900 K": [-0.31, -0.13, 0.08, 0.45]}, "conductivity_mass_in_electron_masses": {"300 K": [0.53, 0.54, 0.62, 1.1], "600 K": [0.59, 0.6, 0.66, 1.2], "900 K": [0.67, 0.67, 0.73, 1.2]}, "seebeck_mass_in_electron_masses": {"300 K": [0.5, 0.51, 0.53, 0.69], "600 K": [0.52, 0.52, 0.54, 0.67], "900 K": [0.55, 0.55, 0.56, 0.67]}, "highest_power_factor_over_relaxation_time_1e10_W_per_m_K2_s": {"300 K": 2.8, "600 K": 7.3, "900 K": 12}, "doping_at_that_power_factor_per_cm3": {"300 K": 3e+19, "600 K": 9e+19, "900 K": 2e+20}, "seebeck_coefficient_at_that_power_factor_microvolt_per_K": {"300 K": -137, "600 K": -141, "900 K": -149}, "gap_of_these_bands_eV": 2.28}, "structure": {"cell": {"a": 10.289, "b": 6.895, "c": 13.564, "beta": 100.5}, "sites": [["Ba", "4e", 0, 0.1032, 0.25], ["Ba", "8f", 0.0576, 0.2336, 0.9918], ["Sr", "8f", 0.1548, 0.4377, 0.7128], ["Si", "8f", 0.2235, 0.3561, 0.4241], ["N", "8f", 0.0683, 0.4482, 0.3744], ["N", "8f", 0.1601, 0.0841, 0.6509], ["N", "8f", 0.2168, 0.0943, 0.4447]], "relaxed_in": "r²SCAN", "starting_structure": "a guess, made by putting other elements into another crystal's structure, and relaxing or resizing it with learned potentials"}, "ground_state": {"method": "r²SCAN", "program": "dft", "energy_above_hull_meV_per_atom": 0, "magnetic_order": "none"}, "notes_on_the_results": {"notes": ["The bands are r²SCAN's, corrected by a fit to HSE06's own levels at 34 k-points. Near the edges the fit misses a point that is left out of it by about 3 meV, on average.", "The bands have a gap of 2.28 eV, against a gap of 1.64 eV in r²SCAN with spin–orbit coupling.", "The sums count the calculated bands' states within 1.2 eV of the band edges, with BoltzTraP2's limit on the Fermi function's argument (fd._FD_XMAX) set to 60. For the second set, our script finds the mean squared velocity at each energy in bins of 0.005 meV, on up to eight randomly shifted k-meshes.", "BoltzTraP2 interpolated the bands from 1,109 k-points that symmetry leaves distinct, and misses further points near the edges by about 1 meV. The crystal's lattice planes lie up to 13.3 Å apart, so each k-point near a band edge was put on a line of 16 across the zone, at right angles to those planes. As a check, the sums were repeated with lines of half as many, and with a Fourier series that is smoother from one line to the next, each time with other random shifts. That changes the given tables of Seebeck coefficients and conductivities by 5% or less, with a coefficient's size taken as at least 86 μV/K and at most 500."]}, "run_times": {"this_property": ["r²SCAN+SOC single point with band energies, 6 runs (26 atoms, 24 k-points): from 14 s (bands at 5 k-points) to 81 s (bands at 46 k-points) on 16 vCPUs, summing to 4.3 min.", "Gaussian-process model of a hybrid's correction to the bands, 3 runs: 1 to 2 s each on 4 vCPUs (AMD EPYC), summing to 5 s.", "HSE06+SOC single point with band energies, 3 runs (26 atoms, 9 k-points, light settings): from 78 s to 3.5 min (both of those: bands at 9 k-points) on 32 vCPUs, summing to 8.1 min.", "r²SCAN+SOC single point with band energies, 13 runs (26 atoms, 24 k-points): from 76 s to 11 min (both of those: bands at 79 k-points) on 16 vCPUs, summing to 48 min.", "BoltzTraP2, band interpolation and Boltzmann transport, 3 runs (26 atoms, 19 bands): from 40 s (561 irreducible k-points) to 52 s (1,109 irreducible k-points) on 4 vCPUs (Intel Xeon), summing to 2.4 min.", "Together these used 19 vCPU-hours."]}}